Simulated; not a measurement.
{"formula": "RbZrCl5", "space_group": "C2/c", "property": "Bader charges", "method": {"name": "r²SCAN+rVV10, with Bader's analysis of the density", "program": "our DFT code", "known_error": "In our tests on over 100 crystals, our DFT code's and VASP's mean charges of an element differed by 0.01 e in the median, and by about 0.3 e at most, in perchlorates, where our DFT code's match a calculation with all the electrons."}, "notes": ["Sites are numbered by element in the order of the structure's list, and are given only where an element's atoms differ by 0.05 e or more.", "A Bader charge is not an oxidation state: in a salt it's usually smaller, and in an alloy it also counts how the atoms share the space.", "Our own script averages the atoms' charges, and gives any maximum of the density on a bond between two like atoms of a non-metal or metalloid to those atoms.", "The remaining notes are on the crystal's structure and ground state.", "The gap of a halide in r²SCAN+rVV10 is typically 25 to 35% too narrow, by our tests."], "caution": "The crystal's structure or ground state is in some doubt; see the notes after the results.", "structure": {"cell": {"a": 11.951, "b": 7.174, "c": 10.362, "beta": 114.46}, "sites": [["Rb", "4e", 0, 0.4982, 0.25], ["Zr", "4a", 0, 0, 0], ["Cl", "4e", 0, 0.0308, 0.25], ["Cl", "8f", 0.1277, 0.2782, 1.0486], ["Cl", "8f", 0.1781, 0.1986, 0.6027]], "relaxed_in": "r²SCAN+rVV10", "starting_structure": "a calculated one from the Alexandria database"}, "values": {"mean_charges_e": {"Rb": 0.89, "Zr": 2.44, "Cl": -0.67}, "charges_of_unlike_sites_e": {"Cl1": -0.71, "Cl2": -0.67, "Cl3": -0.65}, "mean_basin_volumes_Å3": {"Rb": 28.8, "Zr": 11.8, "Cl": 32.3}}, "ground_state": {"method": "r²SCAN+rVV10", "program": "our DFT code", "energy_above_hull_meV_per_atom": 73, "magnetic_order": "none"}, "notes_on_the_results": {"notes": ["The remaining notes are on the crystal's structure and ground state.", "The crystal's relaxation moved far from the starting structure."]}, "run_times": {"this_property": ["Our DFT code, r²SCAN+rVV10 single point with Bader charges (14 atoms, 96 k-points): 13 s on 16 vCPUs (Intel Xeon)."]}}